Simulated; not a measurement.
{"property": "formation energy and charge levels of a defect in a 2D semiconductor or insulator", "host": "monolayer MoS₂ (2H) under 4% biaxial tension", "formula": "MoS2", "defect": "N on a site of S", "symbol": "N_S", "series": ["Atoms on a site of S, in monolayer MoS₂ under 4% biaxial tension, with what is put in changing", "N_S in monolayer MoS₂, with the biaxial strain changing"], "method": "Plane-wave PAW DFT in our DFT code, on a free-standing monolayer that repeats only in its plane, with no symmetry and no vibrations. r²SCAN+rVV10 made 61 rough relaxations in a cell of 48 sites at one k-point, from different sites, remade bonds, random moves and net spins, and from the lowest neutral shapes among 120 relaxations in the learned potential PET-MAD and in another. r²SCAN+rVV10 relaxed the lowest few at each charge in the main cell of 108 sites at Γ, and HSE06, which has no dispersion here, relaxed the lowest few of those, and each charge's shape at the next. r²SCAN+rVV10 also tried HSE06's lowest. rev-vdW-DF2 relaxed only r²SCAN+rVV10's lowest, or failing that HSE06's. Each of these three functionals has its own lattice, which is strained and held. Forces were brought under 0.025 eV/Å. The charges from −2 to +2 were tried. The screened hybrid is a single point on HSE06's structure. It is r²SCAN with a share of exact exchange that follows the sheet's calculated screening, from 5% at short range to 100% at long range. Spin–orbit coupling is only in the values that name it, which are single points with any moment along the normal. Each listed charge's lowest state in the main cell was tested by our DFT code's search for lower electronic states. A charged cell is corrected to a lone defect by our own form of the dielectric-slab correction (after Komsa and others, Phys. Rev. X 4, 031044), with r²SCAN+rVV10's static polarisabilities and the far atoms' potentials.", "lab_check_and_known_error": "This kind missed its lab check for levels, sites and ionisation energies, and passed it for the type of doping. The levels were measured by tunnelling in Mo and W dichalcogenides on substrates, while these sheets are free, and are themselves uncertain by 0.1 to 0.35 eV. With spin–orbit shifts added, HSE06's one-electron levels missed 21 measured depths by 0.30 eV on average (14% of the gap, against a mark of 10%), mostly by being shallower, and ordered 87% of clearly different pairs rightly. Its charge transition levels missed 12 by 0.29 eV (15%), the screened hybrid's by 0.27 (14%), and both ordered only 55% rightly. HSE06 had the measured type of doping in 24 of 26 cases, and the site, shape or spin in 10 of 14, some of them measured on thicker crystals, and two hosts' ionisation energies missed by 3% on average. Before doubtful measurements were set aside those were 25 of 29, 10 of 15 and, for three hosts, 6%. No formation energy was checked against a measurement. In r²SCAN+rVV10, and mostly in Mo and W dichalcogenides, a cell about twice as large moved formation energies and levels by 0.02 eV on average (under 1% of the mean energy or gap), though a shallow carrier's can move by 0.2. In that functional VASP repeated 49 formation energies to 0.02 eV on average (0.7% of their mean size), and 99 levels to under 0.01 eV (0.3% of the gap). In 59 cases from across this kind, a search with three times the starts found an HSE06 state that was over 0.1 eV lower (4% of a typical gap) at 10 of 195 charges, by up to 0.85 eV, though at none in a Mo or W dichalcogenide.", "definitions": "A defect counts as named while its guests stay near their sites and no other atom leaves its own by most of a bond. Other defects of the same atoms, such as swaps, weren't searched in full. Charge transition levels are thermodynamic, between the lowest shapes and spins found at each charge, and include the weakly screened energy of charging a sheet in vacuum. Of the band gaps, only the screened hybrid's and G₀W₀'s have that energy too, so a level just beyond another method's edge (a negative depth) can be inside a free sheet's gap. The screened hybrid's depths can be a few tenths of an eV too large, as its gap is mostly wider than G₀W₀'s and lacks spin–orbit coupling. A substrate or a dielectric would narrow the gap, and make donors and acceptors shallower. A carrier spreads over the cell if its mean weight on the outer half of the atoms is over 60% of that on all. A charge that is only such a carrier isn't counted, and a method that doesn't hold a charge has no value for its levels. A defect that is positive at mid-gap acts as a donor, and one that is negative as an acceptor, while a neutral one may still be a deep trap. There two charges are given where a level lies within 0.1 eV, and a neutral defect's spread carrier counts as given up. The screening length is 2π times the in-plane polarisability. One-electron levels are Kohn–Sham eigenvalues above that method's valence band, aligned by the far atoms with no charge correction. They're among the ten bands on either side of the last filled one, less those that spread over the cell. Without spin or spin–orbit coupling each holds two electrons. HSE06's solid reservoirs have r²SCAN+rVV10's cells, which are scaled to its own minimum unless they hold layers, chains or molecules. In a limit that is rich in one of the host's elements, the monolayer sets the other's, and no further compound is considered. A method in which the monolayer is unstable against its elements has no such limits. Heights count from the bent sheet, and nearest atoms are in Å from the defect's middle, with z along the normal. Moments are Hirshfeld's. A small v is a vacancy.", "notes": ["At the charge +2, r²SCAN+rVV10 didn't hold a further hole at the defect.", "At the charge -2, r²SCAN+rVV10 didn't hold a further electron at the defect."], "host_values": {"lattice_constants_Å": {"HSE06": [3.276], "r²SCAN+rVV10": [3.299], "rev-vdW-DF2": [3.297]}, "bonds_in_HSE06_Å": {"Mo–S": [2.42]}, "band_gap_eV": {"HSE06": 1.29, "screened hybrid": 1.76, "r²SCAN+rVV10": 0.88, "rev-vdW-DF2": 0.9, "r²SCAN+rVV10 with spin–orbit coupling": 0.88}, "valence_band_from_the_vacuum_eV": {"HSE06": -6.16, "screened hybrid": -6.36, "r²SCAN+rVV10": -5.9, "rev-vdW-DF2": -5.94, "r²SCAN+rVV10 with spin–orbit coupling": -5.9}, "static_screening_length_in_r²SCAN+rVV10_Å": 46.4, "formation_energy_eV_per_formula_unit": {"HSE06": -2.77, "r²SCAN+rVV10": -2.63, "rev-vdW-DF2": -2.54}}, "formation_energy_when_neutral_eV": {"from N₂ gas and α-S": {"HSE06": 2.54, "r²SCAN+rVV10": 2.14, "rev-vdW-DF2": 2.04}, "on the two limits": "They are lower bounds, since a guest's own compounds with the host's elements may form first, which can raise them by several eV.", "Mo-rich, with N from N₂ gas": {"HSE06": 1.16, "r²SCAN+rVV10": 0.83, "rev-vdW-DF2": 0.77}, "S-rich, with N from N₂ gas": {"HSE06": 2.54, "r²SCAN+rVV10": 2.14, "rev-vdW-DF2": 2.04}}, "charge_with_the_Fermi_level_at_mid_gap": {"HSE06": "0", "screened hybrid": "0", "r²SCAN+rVV10": "0", "rev-vdW-DF2": "0"}, "charges_stable_within_the_gap": {"HSE06": [0, -1], "screened hybrid": [1, 0, -1]}, "charge_transition_levels": [{"transition": "(+1/0)", "from_the_vacuum_eV": {"HSE06": -6.25, "screened hybrid": -6.19, "r²SCAN+rVV10": -6.06, "rev-vdW-DF2": -6.08, "r²SCAN+rVV10 with spin–orbit coupling": -6.05}, "above_the_valence_band_eV": {"HSE06": -0.09, "screened hybrid": 0.17, "r²SCAN+rVV10": -0.16, "rev-vdW-DF2": -0.14, "r²SCAN+rVV10 with spin–orbit coupling": -0.16}, "below_the_conduction_band_eV": {"HSE06": 1.38, "screened hybrid": 1.59, "r²SCAN+rVV10": 1.04, "rev-vdW-DF2": 1.04, "r²SCAN+rVV10 with spin–orbit coupling": 1.03}}, {"transition": "(0/-1)", "from_the_vacuum_eV": {"HSE06": -5.28, "screened hybrid": -5.27, "r²SCAN+rVV10": -5.23, "rev-vdW-DF2": -5.27, "r²SCAN+rVV10 with spin–orbit coupling": -5.23}, "above_the_valence_band_eV": {"HSE06": 0.87, "screened hybrid": 1.09, "r²SCAN+rVV10": 0.67, "rev-vdW-DF2": 0.67, "r²SCAN+rVV10 with spin–orbit coupling": 0.67}, "below_the_conduction_band_eV": {"HSE06": 0.41, "screened hybrid": 0.67, "r²SCAN+rVV10": 0.21, "rev-vdW-DF2": 0.23, "r²SCAN+rVV10 with spin–orbit coupling": 0.2}}], "agreement_of_the_methods": "HSE06, r²SCAN+rVV10 and rev-vdW-DF2 agree on the sign of the formation energy from the elements, and span 0.50 eV, or 20% of the largest. HSE06, screened hybrid, r²SCAN+rVV10 and rev-vdW-DF2 agree on its charge at mid-gap. From the vacuum, the 4 functionals' (+1/0) levels span 0.19 eV, or 15% of HSE06's gap. From the vacuum, the 4 functionals' (0/-1) levels span 0.05 eV, or 4% of HSE06's gap.", "states": [{"charge": 1, "method": "HSE06", "net_spin_μB": 0, "structure": "One N lies 0.63 Å inwards from a site of S, with 3 Mo at 1.99 Å.", "Bader_charges_e": ["N -1.14"], "one_electron_levels_in_the_gap_eV": {"HSE06": ["0.44: empty, 53% on Mo, 35% on S, 12% on N"], "r²SCAN+rVV10 with spin–orbit coupling": ["0.21 (×2): empty"]}, "charge_correction_eV": 0.68, "nearest_atoms": ["N 0.00 0.00 0.83", "Mo 1.54 0.89 -0.06", "Mo 0.00 -1.78 -0.06", "Mo -1.54 0.89 -0.07", "S 0.00 0.00 -1.75", "S -1.61 2.80 1.47", "S -3.23 -0.01 1.47", "S 1.62 -2.79 1.47", "S 3.23 -0.01 1.47", "S 1.60 2.80 1.47", "S -1.62 -2.79 1.47"]}, {"charge": 0, "method": "HSE06", "net_spin_μB": 1, "structure": "One N lies 0.59 Å inwards from a site of S, with 3 Mo at 2.01 Å.", "largest_moments_μB": ["N 0.30", "Mo 0.08", "Mo 0.08", "Mo 0.08", "Mo 0.08", "Mo 0.08", "Mo 0.08"], "Bader_charges_e": ["N -1.13"], "one_electron_levels_in_the_gap_eV": {"HSE06": ["0.11: up, filled, 59% on Mo, 36% on S, 5% on N", "0.76: down, empty, 47% on Mo, 34% on S, 18% on N"], "r²SCAN+rVV10 with spin–orbit coupling": ["0.13: filled", "0.37: empty"]}, "nearest_atoms": ["N 0.00 0.00 0.87", "Mo 0.00 -1.78 -0.07", "Mo -1.54 0.89 -0.07", "Mo 1.54 0.89 -0.07", "S 0.00 0.00 -1.74", "S -1.60 2.79 1.47", "S 1.61 -2.78 1.47", "S -3.22 0.00 1.47", "S 3.22 0.00 1.47", "S 1.61 2.79 1.47", "S -1.61 -2.78 1.47"]}, {"charge": -1, "method": "HSE06", "net_spin_μB": 0, "structure": "One N lies 0.54 Å inwards from a site of S, with 3 Mo at 2.02 Å.", "Bader_charges_e": ["N -1.18"], "one_electron_levels_in_the_gap_eV": {"HSE06": ["0.35: filled, 53% on Mo, 34% on S, 13% on N"], "r²SCAN+rVV10 with spin–orbit coupling": ["0.32 (×2): filled"]}, "charge_correction_eV": 0.71, "nearest_atoms": ["N 0.00 0.00 0.93", "Mo 0.00 -1.76 -0.07", "Mo 1.52 0.88 -0.07", "Mo -1.52 0.88 -0.07", "S 0.00 0.00 -1.75", "S 1.60 -2.78 1.48", "S 3.20 0.01 1.48", "S -1.61 2.77 1.48", "S 1.61 2.77 1.48", "S -3.20 0.01 1.48", "S -1.59 -2.78 1.48"]}], "run_times": ["r²SCAN+rVV10 single point in our DFT code (48 atoms): 20 s on 4 vCPUs (AMD EPYC).", "r²SCAN+rVV10 rough relaxations of the search, up to eight in turn, in our DFT code, 14 runs (48 atoms): 26 to 740 s each on 4 vCPUs (AMD EPYC, Intel Xeon).", "relaxations with a learned potential, and not DFT (48 atoms): 10 s on one shared H100.", "relaxations with the learned potential PET-MAD, and not DFT (48 atoms): 76 s on 16 vCPUs (Intel Xeon).", "r²SCAN+rVV10 single point in our DFT code, 5 runs (108 atoms): 31 to 59 s each on 16 vCPUs (AMD EPYC).", "r²SCAN+rVV10 relaxation in our DFT code, 6 runs (108 atoms): 53 to 185 s each on 16 vCPUs (AMD EPYC, Intel Xeon).", "HSE06 single point in our DFT code (108 atoms): 15 s on one H200.", "HSE06 relaxation in our DFT code, 3 runs (108 atoms): 17 to 27 s each on one H100.", "HSE06 search for a lower electronic state in our DFT code, 3 runs (108 atoms): 46 to 55 s each on one H100.", "r²SCAN+rVV10 search for a lower electronic state in our DFT code, 3 runs (108 atoms): 155 to 1,028 s each on 16 vCPUs (AMD EPYC, Intel Xeon).", "screened hybrid single point in our DFT code (108 atoms): 25 s on one H200.", "screened hybrid single point with a search for a lower electronic state in our DFT code, 3 runs (108 atoms): 40 to 89 s each on one H100.", "rev-vdW-DF2 single point in our DFT code (108 atoms): 54 s on 16 vCPUs (Intel Xeon).", "rev-vdW-DF2 relaxation with a search for a lower electronic state in our DFT code, 3 runs (108 atoms): 138 to 182 s each on 16 vCPUs (Intel Xeon).", "r²SCAN+rVV10 spin–orbit single point in our DFT code (108 atoms): 10 s on one H200.", "r²SCAN+rVV10 spin–orbit single point with a search for a lower electronic state in our DFT code, 3 runs (108 atoms): 19 to 32 s each on one H100."]}